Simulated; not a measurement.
{"material": "amorphous Hf₄₈Y₃₅Al₁₁Ti₆ oxide", "nominal_atomic_percent": {"Al": 3.97, "Hf": 17.33, "O": 63.9, "Ti": 2.17, "Y": 12.64}, "how_its_cells_were_made": "The learned potential PET-MAD-S 1.6 cooled 6 melts of about 99 atoms (starting temperature 3900 to 4500 K) at 87 to 99 K/ps, with its pressure corrected to DFT's, to 45% of their starting temperature, and then to 300 K in a few ps. VASP, in r²SCAN+rVV10 without spin, then relaxed each glass's atoms and volume at 0 K. Springs kept the hot anions from pairing. So fast a quench leaves more disorder than a real glass has, and the composition may really crystallise or unmix.", "cells": 6, "density": {"method": "The volume that VASP's r²SCAN+rVV10 gave after the learned potential's quench.", "known_error": "It was 4% from the measured density (root mean square) in 45 oxide glasses and dense films.", "g_per_cm3": 7.14}, "thermal_conductivity": {"method": "Calculated by the harmonic theory of Allen and Feldman, in r²SCAN+rVV10 without spin, by our plane-wave PAW DFT code. That relaxed each cell's atoms again at its volume, to 0.003 eV/Å, and found its force constants by perturbation theory, at 500 eV and Γ. They were interpolated to 4×4×4 wavevectors, with the long-ranged forces of the Born charges. A mode's diffusivity sums its couplings to the others by the heat flux, and we gave that sum's delta function a Gaussian's standard deviation of 1.1 to 1.2 meV, which is four spacings of the lower half of the modes. The modes have Bose–Einstein statistics, and the structure is frozen at every temperature. Anharmonicity, the long free paths of sound waves, any electrons' heat and a film's interfaces are left out.", "known_error": "It usually reads low, and it failed its check on films. For about 55 bulk oxide glasses at room temperature, it gave a median 0.8 of the measured value, and 0.65 to 1.1 for eight in ten. About a quarter of those were measured as diffusivities, which we multiplied by our own heat capacities. For 19 oxide and nitride films the median was 0.8 too, but that range was 0.5 to 1.6, and it predicted the changes between one laboratory's films no better than assuming none. In–Zn and In–Ga–Zn oxides read 0.45 to 0.75, and no oxide of Hf or Zr could be checked. Other temperatures are nearly unchecked, and the cold values can be much lower still, as Si₃N₄'s was at 100 K.", "numerical_tests": "In tests on three to fourteen oxide cells each, other k-points, a higher cutoff or HSE06 moved the value at 300 K by under 2%. Twice the atoms moved Al₂O₃'s by 2%, and SiO₂'s by −1 ± 8%. VASP's force constants, with our own sum, agreed within 3% in two cells.", "cautions": ["Some of these results are doubtful; see the notes after them."], "at_300_k_w_per_m_k": 0.844, "its_standard_error_over_the_cells": 0.007, "by_cell_at_300_k_w_per_m_k": {"1": 0.853, "2": 0.835, "3": 0.816, "4": 0.867, "5": 0.837, "6": 0.853}, "thermal_diffusivity_at_300_k_mm2_per_s": 0.34, "by_temperature_w_per_m_k": {"100 K": 0.415, "150 K": 0.577, "200 K": 0.697, "250 K": 0.783, "300 K": 0.844, "400 K": 0.919, "500 K": 0.961, "600 K": 0.986}, "notes_on_the_results": {"cautions": ["In cell 6, the Bragg reflections are near or over our limit for a glass, so there may be some crystalline order.", "In cell 3, some interpolated modes away from Γ are imaginary, and are left out."]}}, "minimum_thermal_conductivity": {"method": "Cahill and Pohl's formula, for comparison, with the speeds of sound from Voigt's averages of VASP's r²SCAN+rVV10 elastic constants. For those a learned potential proposed how the ions follow a strain.", "known_error": "For about 75 oxides and nitrides, the value at 300 K was a median 1.0 times the measured one, and 0.7 to 1.6 for eight in ten. Such cells' Young's moduli average about a fifth under the measured ones, so the speeds are probably a tenth low.", "longitudinal_and_transverse_speeds_km_per_s": [5.24, 2.66], "at_300_k_w_per_m_k": 0.96, "at_high_temperature_w_per_m_k": 1.1}, "thermodynamics": {"method": "Our harmonic sums over the same r²SCAN+rVV10 modes of our DFT code, at constant volume.", "known_error": "They weren't checked against measurements. They leave out anharmonicity, expansion, the glass transition and the configurational entropy.", "heat_capacity_j_per_g_k": {"100 K": 0.143, "150 K": 0.217, "200 K": 0.274, "250 K": 0.317, "300 K": 0.348, "400 K": 0.387, "500 K": 0.409, "600 K": 0.422}, "vibrational_entropy_at_300_k_j_per_k_and_mole_of_atoms": 19.9, "zero_point_energy_mev_per_atom": 67.3}, "vibrations": {"method": "Our sums over the same harmonic r²SCAN+rVV10 modes and Allen–Feldman diffusivities of our DFT code, with the cells pooled. A participation ratio is 1 where all atoms share a mode's energy equally.", "known_error": "They weren't checked against measurements. In four cells of various glasses, VASP's wavenumbers agreed within about 5 cm⁻¹ (root mean square). So small a cell describes the lowest band poorly, and overstates a localised mode's participation ratio.", "columns": ["per cent of the modes", "their mean diffusivity in mm²/s", "per cent of the conductivity at 300 K", "their mean participation ratio at Γ", "per cent of the infrared intensity at Γ, by the Born charges of every cell"], "by_wavenumber_per_cm": {"0 to 50": [1.5, 0.936, 5.3, 0.18, 0.2], "50 to 100": [7.3, 0.495, 13.9, 0.23, 0.9], "100 to 150": [10.0, 0.403, 15.2, 0.26, 1.6], "150 to 200": [9.0, 0.364, 12.0, 0.34, 4.2], "200 to 250": [8.5, 0.315, 9.4, 0.38, 7.2], "250 to 300": [8.0, 0.276, 7.4, 0.4, 10.5], "300 to 350": [7.3, 0.283, 6.6, 0.37, 13.1], "350 to 400": [7.1, 0.289, 6.1, 0.35, 13.8], "400 to 450": [7.4, 0.291, 6.0, 0.33, 11.2], "450 to 500": [6.9, 0.282, 5.0, 0.32, 9.1], "500 to 550": [6.2, 0.283, 4.1, 0.3, 7.8], "550 to 600": [5.2, 0.282, 3.2, 0.29, 6.6], "600 to 650": [4.2, 0.273, 2.2, 0.27, 5.1], "650 to 700": [3.5, 0.282, 1.7, 0.26, 3.0], "700 to 750": [3.0, 0.244, 1.1, 0.2, 1.9], "750 to 800": [2.7, 0.158, 0.6, 0.13, 2.0], "800 to 850": [1.4, 0.126, 0.2, 0.08, 1.1], "850 to 900": [0.4, 0.039, 0.0, 0.05, 0.4], "900 to 950": [0.1, 0.008, 0.0, 0.02, 0.1], "950 to 1000": [0.1, 0.044, 0.0, 0.02, 0.2]}}, "dielectric_response": {"method": "Perturbation theory in r²SCAN+rVV10 by our DFT code, on a shifted 2×2×2 mesh, with the ions' part from the harmonic modes at Γ. One soft mode can dominate that part in a cell, so these are medians over every cell.", "known_error": "These weren't themselves checked against measurements. In 356 oxide cells both constants were a median 2% above those of a method in VASP, whose static constant erred by about 25% against measured oxides. That one was 1.6 to 1.8 times too high for five of nine films with much La or Zr, and only 0.4 to 0.6 of the four highest measured constants, those of Nb₂O₅, SrTa₂O₆, LaLuO₃ and a bismuth borate.", "electronic_dielectric_constant": 4.14, "static_dielectric_constant": 19.8, "mean_born_charges_e": {"Al": 2.96, "Hf": 4.9, "O": -2.44, "Ti": 4.38, "Y": 3.86}}, "run_times": ["r²SCAN+rVV10 relaxation, perturbation theory with a field and Allen–Feldman sums in our DFT code, 6 runs (97 to 102 atoms): 621 to 728 s each on 16 vCPUs (AMD EPYC)."]}